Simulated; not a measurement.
{"formula": "LaSnOSe2", "space_group": "P4/nmm", "property": "orbital make-up of the electronic states", "method": {"name": "r²SCAN+rVV10, with Löwdin's projections of the states", "program": "our DFT code", "known_error": "In our tests on 61 crystals, our DFT code and VASP agreed within 0.05 eV on a centre and 1 point on a share nine times in ten, but another choice of orbitals often changes a share by 10 to 60% of itself, and typically moves a centre by 0.1 eV, or by 0.3 for an early metal's d and 0.7 for a metal's p."}, "notes": ["Our DFT code projects the states on free atoms' orbitals, made orthogonal by Löwdin's method, and our own script averages over energy, so counts and shares are approximate.", "A shell's centre is the mean energy of the middle 80% of its filled states, over all its element's atoms, and its marks are the means around their 10% and 90% points. Its count includes its share of the bonds, so a formally empty shell has one too.", "What a shell has below the lowest energy that is counted, as in the 2s bands of N, O and F, is left out, so its count can be short.", "Energies are from the Fermi level, and states are counted down to −12 eV, or −17 for Sn 5s. A shell may have gaps between its marks, so its centre is a mean and needn't be a level. Weight in a distant band can pull a mark far out, and the centre too.", "Densities of states are of both spins, and are converged to about 5%, except beside narrow peaks and in dips. Those at the Fermi level are averaged over about 0.1 eV, so beside a steep edge they take in its tail.", "The rest of the states lies in shells that aren't named, such as most elements' outer s, or in no orbital, as between the atoms. Most metals' empty p shells aren't projected on, so their neighbours' counts and shares take in part of that weight.", "The d shell of La is wide enough to take in part of the neighbours' states, so its weight in the filled states and at the Fermi level can be too high.", "The f shell of La is empty in the free atom, so its count is mixed in from other states, and its weight in the filled states and at the Fermi level depends much on the projection.", "These states are calculated without spin–orbit coupling, which would split Se 4p and Sn 5p."], "values": {"filled_shells": {"La 5d": {"electrons_per_atom": 1.3, "centre_eV": -2.88, "lower_mark_eV": -3.7, "upper_mark_eV": -1.4}, "La 4f": {"electrons_per_atom": 0.2, "centre_eV": -2.01, "lower_mark_eV": -3.2, "upper_mark_eV": -0.9}, "Sn 5s": {"electrons_per_atom": 1.6, "centre_eV": -6.67, "lower_mark_eV": -11.1, "upper_mark_eV": -1.4}, "Sn 5p": {"electrons_per_atom": 1.5, "centre_eV": -3.22, "lower_mark_eV": -4.8, "upper_mark_eV": -1.1}, "O 2p": {"electrons_per_atom": 4.7, "centre_eV": -2.58, "lower_mark_eV": -3.5, "upper_mark_eV": -1.4}, "Se 4p": {"electrons_per_atom": 4.5, "centre_eV": -2.25, "lower_mark_eV": -5.2, "upper_mark_eV": -0.7}}, "states_at_the_fermi_level_per_eV_per_atom": 0.16, "mean_states_per_eV_per_atom_in_ranges_from_the_fermi_level": {"−1.5 to 0 eV": 0.56, "−0.3 to 0 eV": 0.2, "0 to 0.3 eV": 0.19, "0 to 1.5 eV": 0.13}, "shares_at_the_fermi_level_percent": {"Se 4p": 51, "Sn 5s": 23, "Sn 5p": 17, "O 2p": 2, "La 5d": 2, "La 4f": 1, "the rest": 5}, "states_at_the_fermi_level_per_eV_per_atom_of_its_element": {"La 5d": 0.014, "La 4f": 0.004, "Sn 5s": 0.19, "Sn 5p": 0.14, "O 2p": 0.018, "Se 4p": 0.21}}, "structure": {"origin_choice": 2, "cell": {"a": 4.018, "c": 14.625}, "sites": [["La", "2c", 0.25, 0.25, 0.0859], ["Sn", "2c", 0.25, 0.25, 0.6323], ["O", "2a", 0.75, 0.25, 0], ["Se", "2c", 0.25, 0.25, 0.4012], ["Se", "2c", 0.25, 0.25, 0.8058]], "relaxed_in": "r²SCAN+rVV10", "starting_structure": "a calculated one from the Alexandria database"}, "ground_state": {"method": "r²SCAN+rVV10", "program": "our DFT code", "energy_above_hull_meV_per_atom": 36, "magnetic_order": "none"}, "notes_on_the_results": {"notes": ["Within 1.5 eV of the Fermi level the density of states, per eV and atom and averaged over about 0.1 eV, is highest (0.88) at −0.85 eV. Within 1.5 eV of the Fermi level it is lowest (0.005) at the upper end of that range."]}, "run_times": {"this_property": ["Our DFT code, r²SCAN+rVV10 single point with density of states (10 atoms, 243 k-points, 1,280-point k-mesh for the density of states): 22 s on 16 vCPUs (Intel Xeon)."]}}